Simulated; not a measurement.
{"step": "Rh(acac)(CO)2* → Rh(acac)(CO)* + CO*", "covered_by": "CO*, 13 in the cell, or 7.3 a nm²", "abbreviations": {"acac": "acetylacetonate, C5H7O2"}, "face": "Rh(211)", "about": "Part of a network of reactions for the thermal atomic layer deposition of Rh on itself. The slab was cut from the crystal at rev-vdW-DF2's lattice (a = 3.811 Å), and is 8.4 Å thick, with its lowest 50% of atoms held. It has (111) terraces three atoms wide, between (100) steps. In rev-vdW-DF2's tests of this slab with Cl, CO and an adatom, a finer k-mesh than the energies' moved an energy of adsorption by up to 0.02 eV (1.3%), a wider cell (where the site was the same) by 0.006 eV (0.4%), and more held layers by 0.03 eV (1.7%), where the percentages are of those energies' mean size. The clean slab has no moment in rev-vdW-DF2, but r²SCAN+rVV10 has a magnetic state that is 2 meV an atom lower, which isn't used.", "method": "Plane-wave PAW DFT in our DFT code. rev-vdW-DF2 made the structures and vibrations, from starts that learned potentials proposed, and r²SCAN+rVV10, optB88-vdW and RPBE are single points on those structures. optB88-vdW is close kin to rev-vdW-DF2, so their agreement shows little. RPBE has no dispersion, so it binds large fragments too weakly, to the slab and to each other. A star marks what is adsorbed. Energies are electronic, with no zero-point energy unless they say so. PET-MAD ran with D3 dispersion. The slab is Rh120, with its lowest 60 atoms held, in a cell of 1.78 nm² by 25 Å, with a dipole correction. Its k-mesh is 2×2 shifted for structures and 2×2 shifted for energies, which are extrapolated from a Gaussian smearing of 0.2 eV. Each energy had a search for lower electronic states. rev-vdW-DF2's also tested for a magnet, and the other methods have spin only where it found one. In a bond or a structure the slab's atoms are marked (s) and the layer's (l), and z is from the slab's highest atom under the layer alone. Atoms count as bonded within 1.22 times the sum of their covalent radii plus 0.1 Å, and hollows of different stacking aren't told apart. Wavenumbers are with the slab held still, so by the reduced mass the stretch of a bond to one of its atoms is too low, by up to about half where that atom is much the lighter. The layer is held still too, so the stretch of a heavy atom's bond to one of its light atoms can be several times too low. The layer's copies are spectators, and whatever the equation names is added to them. Every structure has that same count, which stay whole on the slab but are arranged anew, and its energy is taken against the layer alone, as its own search arranged it, which needn't be the lowest way. What is added can squeeze the spectators into the rest of a small cell, which can cost more than on a wide face at this coverage. Only a metal atom that is added, bare or in a complex, may bond to spectators, and not if one of its ligands is their like. Any other bond to one counts as another species, and so as another step. Whether such a layer would form, or last at a process's temperature, isn't tested here. Each reactant and product is at its lowest found, in a cell of its own with the whole layer. But Rh(acac)(CO)2* was sought by landing the free molecule, so a lower form may lie behind a barrier. A path may pass through such a form, and the values still count from the given one.", "the_layer_alone_in_rev-vdW-DF2": {"copies_by_their_bonds": {"C to 2 Rh": 9, "C to 3 Rh": 4}}, "search": "The learned potential PET-MAD began 18 scans and 40 guesses with the bonds half made, tried tops in 64 further arrangements of the spectators, and refined the lowest. DFT tried 3 of its lowest paths, and a lower one may exist. Moves between sites, of the spectators too, are taken to be faster than the step.", "known_errors": ["Against 15 barriers of small molecules on Ru, Rh, Ir and NiAl, derived from measurements (three are those of functionals that match molecular beams, one of them RPBE), the mean absolute error was 0.41 eV (46% of the mean size) in rev-vdW-DF2, 0.50 (55%) in r²SCAN+rVV10, 0.35 (39%) in optB88-vdW and 0.16 (18%) in RPBE. On average rev-vdW-DF2 put the 7 from the gas 0.56 eV (77%) too low, the 5 splittings on the surface 0.29 eV (31%) too low and the 3 recombinations 0.28 eV (22%) too high. In rev-vdW-DF2, 29 differences between them of over 0.2 eV (0.87 on average) were 58% off, and 86% had the right sign. So rev-vdW-DF2 missed our pass mark (0.2 eV and 25%, with differences under 50% off and 85% right in sign). RPBE met it. Trends between faces are barely tested. No measured case had a halogen, a precursor or a large ligand, or was on Mo or a silicide.", "In all 26 whole reactions that were checked against tabulated enthalpies (of metal halides, carbonyls and RuO₄), all four methods put the way from the gaseous precursor to the film too far uphill, by a mean 1.6 to 1.9 eV a molecule (47% to 57% of the mean size). Their spread doesn't show this error, and how it's shared among the steps is unknown.", "That check is of clean faces. Among spectators only two values were checked, water's binding among O on Ru and CO's barrier to burning among O on Rh (with 0.44 of a layer, against the measured 0.5), and the mean absolute error was 0.18 eV (20% of the mean size) in rev-vdW-DF2, 0.33 (37%) in r²SCAN+rVV10, 0.18 (21%) in optB88-vdW and 0.27 (30%) in RPBE. These are too few for a pass.", "A lower arrangement may exist. A fragment that is no step's reactant has seldom had such a start.", "Of 161 random states and tops on covered faces, a search twice as long from another seed found one lower by over 0.1 eV for 29 (18%), by 1.12 eV at most, and only a higher one for 25. It found one for 1 of the 2 that had none.", "In 14 random cases with no spin in the narrower cells, VASP's r²SCAN+rVV10 gave the saddles' heights over their two ends within 0.008 eV of this program's on average (1.0% of their mean size), and 0.04 eV at worst."], "outcome": "The top is a saddle that was converged on DFT's forces, with a negative curvature along its mode. DFT relaxations from its two sides gave the structures before and after it. Those could stop at 0.05 eV/Å, so either may be a shelf and no true minimum.", "top_above_the_reactants_eV": {"covered": {"rev-vdW-DF2": 0.17, "r²SCAN+rVV10": 0.18, "optB88-vdW": 0.22, "RPBE": 0.07, "range": "0.15 eV, 94% of their mean size (0.05 eV without RPBE)"}, "clean": {"rev-vdW-DF2": 0.12, "r²SCAN+rVV10": 0.13, "optB88-vdW": 0.11, "RPBE": 0.07}}, "top_above_the_free_molecule_eV": {"covered": {"rev-vdW-DF2": -2.18, "r²SCAN+rVV10": -2.92, "optB88-vdW": -2.17, "RPBE": 1.58, "range": "4.50 eV, 203% of their mean size (0.75 eV without RPBE)", "signs": "differ, but only by RPBE's"}, "clean": {"rev-vdW-DF2": -4.0, "r²SCAN+rVV10": -4.64, "optB88-vdW": -3.97, "RPBE": -1.61}}, "rise_of_the_top_from_the_clean_face_eV": {"rev-vdW-DF2": 1.82, "r²SCAN+rVV10": 1.72, "optB88-vdW": 1.79, "RPBE": 3.19, "range": "1.47 eV, 69% of their mean size (0.10 eV without RPBE)", "signs": "agree"}, "entrance": "PET-MAD pressed the molecule through the layer onto the slab and lifted it off in several ways, and DFT relaxed only the highest point of the lowest one or two, with the height of its centre held and springs that keep its bonds from stretching far, which can raise it. A point whose layer then moved by over 0.8 Å is passed over, so the easiest way in may be lower. It lay 4.8 Å from the slab, and at -0.30 eV against the free molecule in rev-vdW-DF2. So no clear barrier over the gas was seen, but the potential may hide one further in.", "rates": {"about": "By transition-state theory, at kT/h over the highest in free energy of the top and the two sides, with no tunnelling, diffusion or count of equivalent paths. Where two fragments meet, a constant is per site, and is to be multiplied by both coverages. The adsorbate's atoms vibrate harmonically on a rigid slab, with imaginary modes and those under 50 cm⁻¹ raised to that, which understates the entropy of what is loosely bound. They leave out the layer's own vibrations and the entropy of its arrangements. The products apart have no energy here, so no rise to them is counted.", "°C": [200, 300, 400], "forward": {"rev-vdW-DF2_zero_point_change_to_the_top_eV": -0.01, "rev-vdW-DF2_prefactor_over_the_top_at_300_°C_per_s": "5.9e+12", "log10_rate_constant_per_s": {"rev-vdW-DF2": [11.0, 11.4, 11.6], "r²SCAN+rVV10": [10.9, 11.3, 11.5], "optB88-vdW": [10.5, 10.9, 11.2], "RPBE": [12.1, 12.2, 12.3], "range": [1.6, 1.3, 1.1], "range_without_RPBE": [0.5, 0.5, 0.4]}}, "from_the_gas": {"about": "Of an ideal gas that is trapped at every collision, and then either leaves or takes this step, on 15 sites a nm². It assumes a free way to where the path begins, which may be a ready hole in the layer, so the real chance may be orders of magnitude lower.", "collisions_per_site_and_s_at_10_Pa": [5000.0, 4600.0, 4200.0], "log10_chance_per_collision_if_the_way_in_is_free": {"rev-vdW-DF2": [0.0, 0.0, 0.0], "r²SCAN+rVV10": [0.0, 0.0, 0.0], "optB88-vdW": [0.0, 0.0, 0.0], "RPBE": [-23.8, -20.8, -18.7], "range": [23.8, 20.8, 18.7], "range_without_RPBE": [0.0, 0.0, 0.0]}}}, "in_rev-vdW-DF2": {"apart": {"Rh(acac)(CO)2*": "Rh to 4 Rh; O to 1 Rh; C to 1 Rh (×3)"}, "along_the_path": {"before": {"eV_against_the_top_on_the_structures_mesh": -0.02, "parting_Rh1–C16_Å": 2.28, "bonded": "Rh to 5 Rh; C to 1 Rh (×3); C to 2 Rh"}, "top": {"eV_against_the_top_on_the_structures_mesh": 0.0, "parting_Rh1–C16_Å": 2.63, "bonded": "Rh to 5 Rh; C to 1 Rh (×3); C to 2 Rh"}, "after": {"eV_against_the_top_on_the_structures_mesh": -0.12, "parting_Rh1–C16_Å": 2.9, "bonded": "Rh to 5 Rh; C to 1 Rh (×2); C to 2 Rh (×2)"}}, "at_the_top": {"bonds_to_the_slab_Å": {"Rh1–Rh(s)": [2.58, 2.7, 2.72, 2.8, 2.85], "C6–Rh(s)": [2.42], "C8–Rh(s)": [2.34, 2.42], "C16–Rh(s)": [1.88], "C18–Rh(s)": [1.98]}, "own_bonds_Å": {"C2–C6": 1.5, "Rh1–O7": 2.08, "C6–O7": 1.29, "C6–C8": 1.48, "C8–C10": 1.46, "C10–C11": 1.49, "Rh1–O15": 2.1, "C10–O15": 1.27, "C16–O17": 1.16, "Rh1–C18": 2.01, "C18–O19": 1.17}, "bader_charge_e": -0.07, "bader_charges_e": {"Rh1": 0.55, "C2": 0.02, "C6": 0.71, "O7": -1.01, "C8": -0.19, "C10": 0.79, "C11": 0.02, "O15": -1.06, "C16": 0.88, "O17": -1.06, "C18": 0.86, "O19": -1.05}, "work_function_eV": {"the_layer_alone": 6.81, "with_it": 6.17}, "wavenumbers_cm-1": "79i 65 68 91 94 95 117 125 140 152 163 168 201 207 216 225 238 264 284 344 373 382 406 420 436 447 481 551 577 653 789 893 940 963 976 995 1006 1154 1191 1286 1339 1349 1384 1394 1412 1416 1428 1454 1851 1910 2927 2938 3014 3027 3056 3064 3087", "to_the_nearest_spectators_Å": ["H9–O(l) 2.17", "H13–O(l) 2.65", "O19–O(l) 2.69"], "structure_Å": "Rh1 0.00 0.00 0.81; C2 -3.03 -1.71 3.05; H3 -3.55 -2.62 2.74; H4 -3.68 -0.83 2.89; H5 -2.82 -1.77 4.13; C6 -1.73 -1.53 2.34; O7 -1.11 -0.41 2.51; C8 -1.00 -2.71 1.84; H9 -1.45 -3.59 2.31; C10 0.45 -2.64 1.93; C11 1.20 -3.62 2.76; H12 1.22 -3.21 3.79; H13 2.24 -3.71 2.43; H14 0.72 -4.61 2.80; O15 1.11 -1.66 1.46; C16 2.38 1.08 1.08; O17 2.34 1.19 2.24; C18 -0.92 1.75 1.18; O19 -0.73 2.52 2.05; Rh(s) -0.14 1.50 -1.61; Rh(s) 0.38 -1.16 -1.63; Rh(s) 2.25 0.63 -0.74; Rh(s) -1.79 -1.64 -0.08; Rh(s) -2.31 1.09 -0.07; Rh(s) -1.18 -4.23 -0.04; O(l) -1.78 -5.73 2.45; O(l) 4.79 -4.45 2.57; O(l) 1.11 4.48 1.89"}}, "notes": ["Rh(acac)(CO)2* is bound differently on the clean face (Rh to 5 Rh; C to 1 Rh (×4); O to 1 Rh), so the two faces' values are of unlike states.", "The two faces' tops are bound in unlike ways, so their difference includes a change of path.", "In RPBE the reactant lies above the free molecule at this structure, so barriers and rates from that state mean little there."], "doubts": ["Some of these results are doubtful; see the notes after them."], "notes_on_the_results": {"doubts": ["In rev-vdW-DF2 1 of 4 starts of Rh(acac)(CO)2* on the clean face didn't stay as they were. The lowest of those became Rh(CO)2* + acac*, 0.12 eV above the given state, which may be short-lived."]}, "run_times": ["a search for a fragment's layers with the learned potential PET-MAD (192 atoms): 8,826 s on 16 vCPUs (AMD EPYC).", "anneals by molecular dynamics, and relaxations with a learned potential, and not DFT (146 atoms): 90 s on one shared H100.", "relaxations with a learned potential, and not DFT (146 atoms): 2 s on one shared H100.", "rev-vdW-DF2 relaxation of a slab in our DFT code, 4 runs (146 atoms): 480 to 1,630 s each on 16 vCPUs (AMD EPYC, Intel Xeon).", "rev-vdW-DF2 single point on a slab in our DFT code, with a search for lower electronic states, 3 runs (146 to 165 atoms): 99 to 999 s each on 16 vCPUs (AMD EPYC).", "a search for a fragment's poses with the learned potential PET-MAD (139 atoms): 3,002 s on 16 vCPUs (Intel Xeon).", "a search for a step's saddles with the learned potential PET-MAD, 2 runs (139 to 165 atoms): 1,071 to 2,323 s each on 16 vCPUs (AMD EPYC, Intel Xeon).", "a search for a fragment's poses among spectators with the learned potential PET-MAD (165 atoms): 2,205 s on 16 vCPUs (AMD EPYC).", "rev-vdW-DF2 search for a saddle and its ends in our DFT code, with the learned potential PET-MAD choosing the steps (165 atoms): 3,620 s on 16 vCPUs (Intel Xeon).", "r²SCAN+rVV10 single point on a slab in our DFT code, with a search for lower electronic states, 2 runs (146 to 165 atoms): 263 to 357 s each on 16 vCPUs (AMD EPYC).", "optB88-vdW single point on a slab in our DFT code, with a search for lower electronic states, 2 runs (146 to 165 atoms): 104 to 268 s each on 16 vCPUs (AMD EPYC, Intel Xeon).", "RPBE single point on a slab in our DFT code, with a search for lower electronic states, 2 runs (146 to 165 atoms): 107 to 132 s each on 16 vCPUs (AMD EPYC).", "rev-vdW-DF2 force constants of an adsorbate by finite differences in our DFT code, 4 runs (165 atoms): 1,513 to 4,027 s each on 16 vCPUs (AMD EPYC, Intel Xeon)."]}